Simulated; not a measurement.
{"formula": "TlSnAsF6", "space_group": "P3", "property": "refractive index and optical absorption", "method": {"name": "r²SCAN+rVV10 by independent particles, moved to HSE06's gap, without excitons, local fields, phonons or spin–orbit coupling", "program": "dft", "known_error": "In our tests on 54 crystals with direct gaps over 1.2 eV, it missed the refractive index measured below the gap by 3% on average, while Abbe numbers were about a quarter too high, and absorption near the edge was often only half the measured."}, "notes": ["Local fields would lower the index and the absorption most for light polarised perpendicular to its layers. In our tests on four layered semiconductors, that index less the one within the layers was 0.2 to 0.6 too high, so a large birefringence may be half the real one, and a small one many times too small or of the wrong sign. If p, d or f levels of Tl form a band edge, spin–orbit coupling mixes them, which can brighten a weak or forbidden transition, though not one that parity forbids.", "The onsets share the error of HSE06's gap. In our tests on ten halides of Tl or Pb, HSE06 without spin–orbit coupling missed the measured gap by 0.3 eV on average, either way.", "In our tests on five halides of Tl or Pb, HSE06's gap with the coupling was 0.4 to 1.0 eV narrower than the measured one.", "The remaining notes are on the crystal's structure and ground state.", "Without spin–orbit coupling, the gap in r²SCAN+rVV10 of a halide of Tl or Pb is typically about 10% too narrow.", "With spin–orbit coupling a gap in r²SCAN+rVV10 is usually too narrow, so it needn't be nearer the real one than the gap without."], "caution": "Some of these results are doubtful; see the notes after them.", "values": {"refractive_index_at_long_wavelengths": 1.75, "electronic_permittivity": 3.07, "refractive_index_at_589_nm": 1.79, "refractive_index_at_589_nm_by_polarisation": {"across c": 1.82, "along c": 1.74}, "birefringence_at_long_wavelengths": 0.07, "birefringence_at_589_nm": 0.077, "abbe_number": 28, "onset_of_direct_absorption_at_1_per_μm_eV": 4.39, "onset_above_band_gap_eV": 0.07, "onset_of_direct_absorption_at_10_per_μm_eV": 5.44, "direct_absorption_at_589_nm_per_μm": 0, "efficiency_of_an_ideal_solar_cell_0.5_μm_thick_by_direct_absorption_percent": 0.0}, "structure": {"cell": {"a": 6.512, "c": 4.267}, "sites": [["Tl", "1a", 0, 0, 0], ["Sn", "1b", "1/3", "2/3", 0.5202], ["As", "1c", "2/3", "1/3", 0.3695], ["F", "3d", 0.0764, 0.6612, 0.2206], ["F", "3d", 0.4222, 0.1409, 0.6106]], "relaxed_in": "r²SCAN+rVV10", "starting_structure": "a calculated one from the Alexandria database"}, "ground_state": {"method": "r²SCAN+rVV10", "program": "dft", "energy_above_hull_meV_per_atom": 92, "magnetic_order": "none"}, "notes_on_the_results": {"notes": ["Every transition is moved up by 0.79 eV, which makes the least direct gap 4.39 eV, as in HSE06. The band gap in HSE06 is 4.32 eV, and without phonons nothing is absorbed between the two.", "The transition across r²SCAN+rVV10's least direct gap, at L, is weak: its Kane energy 2|p|²/m is 0.31 eV, as a mean over polarisations (0.29 across c and 0.37 along c). The first transition at that point whose mean Kane energy is 1 eV or more lies 1.49 eV higher.", "Up to 11 eV, the mean ε₂, smoothed by 0.1 eV, has peaks of 3.5 at 5.6 eV, 3.8 at 7.1 eV and 3.6 at 8.4 eV.", "Spin–orbit coupling, which is left out, narrows the least direct gap by 0.24 eV, and may move the onsets by as much."]}, "run_times": {"this_property": ["HSE06 single point with band energies (9 atoms, 36 k-points, bands at 3 k-points): 17 s on 16 vCPUs (Intel Xeon).", "r²SCAN+rVV10 single point with independent-particle optics (9 atoms, 144 k-points, 74 bands, k·p interpolation between the k-points): 34 s on 4 vCPUs (Intel Xeon).", "r²SCAN+rVV10 single point with independent-particle optics (9 atoms, 144 k-points, 1 k-point for the optics, 18 empty bands): 23 s on 4 vCPUs (Intel Xeon).", "Together these used 8.3 vCPU-minutes."]}}